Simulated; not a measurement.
{"formula": "MnCo6Al5", "space_group": "Cmmm", "property": "altermagnetism and spin splitting", "method": {"name": "r²SCAN", "program": "dft", "known_error": "Its classing of a given order agreed with a second analysis for all 137 antiferromagnets in our tests, so it is as sure as the calculated order and structure."}, "notes": ["The remaining notes are on the crystal's structure and ground state.", "r²SCAN puts the magnetic metals Cr, Fe and Co too low in energy beside many of their compounds, so one that has been made can seem unstable, most of all where that element is among its competing phases.", "r²SCAN can give a metal moments that are too large, or that the real one lacks, and can choose the wrong order."], "structure": {"cell": {"a": 4.037, "b": 12.124, "c": 5.604}, "sites": [["Mn", "2a", 0, 0, 0], ["Co", "4l", 0, 0.5, 0.2526], ["Co", "8n", 0, 0.1671, 0.2502], ["Al", "2d", 0, 0, 0.5], ["Al", "4i", 0, 0.3349, 0], ["Al", "4j", 0, 0.3329, 0.5]], "relaxed_in": "r²SCAN", "starting_structure": "a calculated one from the Alexandria database"}, "values": {"is_altermagnet": false, "largest_spin_moment_within_a_sphere_μB": 3.2}, "ground_state": {"method": "r²SCAN", "program": "dft", "energy_above_hull_meV_per_atom": 16, "magnetic_order": "antiferromagnetic"}, "notes_on_the_results": {"notes": ["In the calculated order, spins are parallel out to 2.47 Å, and opposed in all of the Co1–Co1 pairs at 2.77 Å and in half of the Co2–Co2 pairs at 2.80 Å. An element's sites are numbered as they come in the structure. The real crystal's pattern can be another.", "It isn't an altermagnet, since a translation takes one spin's atoms to the other's, which makes the two spins' bands the same at every k-point. None of the orders that were searched is one."]}}